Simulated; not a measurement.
{"formula": "K2PtBr6", "space_group": "Fm-3m", "property": "Seebeck coefficient against doping and temperature", "of": {"carriers": "electrons"}, "method": {"name": "Boltzmann equation at a constant relaxation time, on r²SCAN's bands with spin–orbit coupling and without rVV10", "program": "The DFT code and BoltzTraP2 26.3.1", "known_error": "In our only tests with gaps over 1 eV in r²SCAN, on three oxides and TiCoSb, whose gaps reach 2.2 eV, it fell short of all 14 measured coefficients, typically by a third."}, "notes": ["BoltzTraP2 interpolated the bands from 61 k-points that symmetry leaves distinct, and misses further points near the edges by about 2 meV.", "Each mass is that of one parabolic band with as many electrons and the same conductivity or Seebeck coefficient. Those are of the electrons alone, and count the undoped crystal's own among them.", "While one sign of carrier conducts, the coefficient depends on how the relaxation time changes with energy, and not on its length. The second set of values has scattering in proportion to the density of states, which in doped crystals missed measurements by more, nearly always falling short, and sometimes had the wrong sign.", "The highest power factor is sought among the dopings of 10¹⁷ to 10²¹ per cm³ that give the coefficient the carriers' own sign, and leave the Fermi level within 0.5 eV of the gap.", "Doping only moves the Fermi level in the static crystal's bands, which is crude at 10²¹ per cm³. Phonon drag and polarons are left out, and whether the crystal can be so doped or so heated isn't calculated.", "The remaining notes are on the crystal's structure and ground state.", "In our tests on compounds of Rh, Ir, Pd, Pt or Au with oxygen or a halogen, the gap in r²SCAN+rVV10 was typically 30 to 50% narrower than HSE06's, which may itself be too wide."], "caution": "Some of these results are doubtful; see the notes after them.", "structure": {"cell": {"a": 10.227}, "sites": [["K", "8c", 0.25, 0.25, 0.25], ["Pt", "4a", 0, 0, 0], ["Br", "24e", 0.2422, 0, 0]], "relaxed_in": "r²SCAN+rVV10", "starting_structure": "a measured one from the Crystallography Open Database"}, "values": {"net_doping_per_cm3": [1e+18, 1e+19, 1e+20, 1e+21], "seebeck_coefficient_microvolt_per_K": {"300 K": [-488, -293, -120, -31], "600 K": [-580, -383, -195, -58], "900 K": [-620, -436, -243, -81]}, "seebeck_coefficient_with_scattering_by_density_of_states_microvolt_per_K": {"300 K": [-435, -242, -81, -2], "600 K": [-524, -327, -143, -15], "900 K": [-571, -377, -186, -34]}, "conductivity_over_relaxation_time_1e18_per_ohm_m_s": {"300 K": [0.058, 0.58, 5.5, 41], "600 K": [0.053, 0.53, 5.1, 38], "900 K": [0.05, 0.48, 4.7, 36]}, "undoped_seebeck_coefficient_microvolt_per_K": {"600 K": -630, "900 K": -469}, "undoped_seebeck_coefficient_with_scattering_by_density_of_states_microvolt_per_K": {"600 K": -986, "900 K": -678}, "undoped_conductivity_over_relaxation_time_1e18_per_ohm_m_s": {"600 K": 0.00011, "900 K": 0.01}, "undoped_carriers_of_each_sign_per_cm3": {"600 K": 1700000000000000.0, "900 K": 1.8e+17}, "fermi_level_above_the_conduction_band_bottom_eV": {"300 K": [-0.08, -0.02, 0.07, 0.31], "600 K": [-0.22, -0.1, 0.04, 0.3], "900 K": [-0.38, -0.21, -0.01, 0.28]}, "conductivity_mass_in_electron_masses": {"300 K": [0.48, 0.49, 0.51, 0.69], "600 K": [0.53, 0.53, 0.55, 0.73], "900 K": [0.58, 0.59, 0.6, 0.79]}, "seebeck_mass_in_electron_masses": {"300 K": [0.96, 0.96, 0.97, 1.0], "600 K": [0.98, 0.98, 0.99, 0.99], "900 K": [0.99, 0.99, 0.99, 0.94]}, "highest_power_factor_over_relaxation_time_1e10_W_per_m_K2_s": {"300 K": 8.1, "600 K": 21, "900 K": 33}, "doping_at_that_power_factor_per_cm3": {"300 K": 8e+19, "600 K": 2e+20, "900 K": 3e+20}, "seebeck_coefficient_at_that_power_factor_microvolt_per_K": {"300 K": -138, "600 K": -146, "900 K": -158}, "gap_of_these_bands_eV": 1.2}, "ground_state": {"method": "r²SCAN+rVV10", "program": "dft", "energy_above_hull_meV_per_atom": 0, "magnetic_order": "none"}, "notes_on_the_results": {"notes": ["The undoped crystal's own electrons and holes change the coefficient by 10 μV/K or more up to 10¹⁸ per cm³ at 900 K, and the second set's often at heavier doping and lower temperature too. Those values hang on the gap, and on giving electrons and holes the same relaxation time. r²SCAN usually makes a gap too narrow. HSE06 gives these bands a gap of 1.94 eV.", "The bands have a gap of 1.20 eV, against a gap of 1.24 eV without spin–orbit coupling.", "Within 0.3 eV of their bottom, the conduction bands have minima at X (3 valleys). Valleys with a barrier of under 15 meV between them count as one.", "The undoped values hang on the gap, and the coefficient above all on the assumption that electrons and holes have the same relaxation time. At 600 K they hold only for a perfect crystal, since a real one's defects can outnumber so few carriers. At 600 K the coefficient can be tens of μV/K off, since the sums count no state over 18 kT from the Fermi level. At 300 K the gap is too wide for the sums to give them."]}, "run_times": {"this_property": ["r²SCAN single point, 2 runs (9 atoms): 6 s (5×5×5 k-mesh) and 7 s (4×4×4 k-mesh) on 4 vCPUs (AMD EPYC).", "r²SCAN single point with band energies, 2 runs (9 atoms, 4×4×4 k-mesh): 8 s (bands at 21 k-points) and 8 s (bands at 5 k-points) on 4 vCPUs (AMD EPYC).", "r²SCAN+SOC single point with band energies, 3 runs (9 atoms, 4×4×4 k-mesh): from 13 s (bands at 10 k-points) to 16 s (bands at 57 k-points) on 16 vCPUs (Intel Xeon), summing to 44 s.", "BoltzTraP2, band interpolation and Boltzmann transport (9 atoms, 12 bands, 61 irreducible k-points): 5 s on 4 vCPUs (AMD EPYC).", "BoltzTraP2, band interpolation and search for valleys (9 atoms, 12 bands, 61 irreducible k-points): 3 s on 4 vCPUs (AMD EPYC).", "Together these used 14 vCPU-minutes."]}}